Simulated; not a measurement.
{"formula": "LaAuSb", "space_group": "P6_3/mmc", "property": "relaxed structure and formation energy", "method": {"name": "r²SCAN+rVV10", "program": "our DFT code", "known_error": "On compounds with a large volume per atom in our tests, it missed measured formation enthalpies by 0.06 eV per atom and volumes by 1.7% on average. Its competing phases and elements may have used one too. Put on one zero, their energies agreed within 0.13 meV per atom in nine of ten, but about one magnetic run in fifty ended in another state."}, "notes": ["A learned potential took the relaxation's first steps, and DFT finished it. No distortion of lower symmetry was looked for, except any that an order of spins or orbitals brings, so the crystal may be unstable against one.", "The values with spin–orbit coupling rest on a further run, with no atom moved. All the others leave it out. In our tests on six compounds, our DFT code and VASP differed by 0.01 eV per atom on average in the coupling's effect on the formation energy.", "The hull is built from a list of measured and predicted phases of these elements, in the same method. Most of those were relaxed by a learned potential and then loosely by DFT, which in a few left the potential's cell as it was.", "In our tests the cohesive energies of 22 transition metals missed by 0.4 eV per atom on average, and a compound carries its elements' errors in proportion.", "The states at the Fermi level are averaged over about 0.1 eV.", "A label such as La1 counts that element's sites, in the structure's order.", "The formation energy is relative to double hcp La, fcc Au and rhombohedral Sb.", "Our list of phases has no other structure of this formula, so none was compared."], "values": {"formation_energy_eV_per_atom": -1.109, "energy_above_hull_meV_per_atom": 4, "cohesive_energy_eV_per_atom": 4.72, "band_gap_eV": 0.0, "states_at_fermi_level_per_eV_per_atom": 0.04, "unenhanced_sommerfeld_coefficient_mJ_per_K2_per_mol_of_atoms": 0.08, "density_g_per_cm3": 9.5, "volume_Å3_per_atom": 26.65, "magnetic_order": "none", "formation_energy_with_spin_orbit_eV_per_atom": -1.119, "band_gap_with_spin_orbit_eV": 0.0, "states_at_fermi_level_with_spin_orbit_per_eV_per_atom": 0.04, "dimensions_of_bonding": 3, "is_polar": false, "nearest_neighbours_Å": {"Au–Sb": 2.82, "La–Au": 3.09, "La–Sb": 3.29}, "neighbours": {"La1": "6 Sb at 3.29 Å and 6 Au at 3.84 Å", "La2": "6 Au at 3.09 Å and 6 Sb at 3.58 Å", "Au": "3 Sb at 2.82 Å, 1 Au at 3.02 Å and 6 La (3 at 3.09 and 3 at 3.84 Å)", "Sb": "3 Au at 2.82 Å and 6 La (3 at 3.29 and 3 at 3.58 Å)"}, "lowest_mixture_of_other_formulas": [{"formula": "La3Au2Sb3", "space_group": "P6_3/mmc", "share_of_atoms": 0.591, "formation_energy_eV_per_atom": -1.217, "structure_is_by_analogy": true}, {"formula": "La3Au3Sb4", "space_group": "I-43d", "share_of_atoms": 0.279, "formation_energy_eV_per_atom": -1.086, "structure_is_from": "the Materials Project"}, {"formula": "La14Au51", "space_group": "P-6", "share_of_atoms": 0.13, "formation_energy_eV_per_atom": -0.695, "structure_is_from": "the Materials Project"}], "energy_above_that_mixture_meV_per_atom": 4}, "measured": ["Measured at 295 K: a = 4.638 Å and c = 16.831 Å (Seibel et al., Journal of the American Chemical Society, 2014; COD 4123309). The relaxed volume is 2.0% larger. In the measured cell, the relaxed fractional coordinates put every atom within 0.07 Å of its measured place.", "Measured: volume 26.13 Å³/atom (295 K, diffraction)."], "structure": {"cell": {"a": 4.662, "c": 16.991}, "sites": [["La", "2a", 0, 0, 0], ["La", "2b", 0, 0, 0.25], ["Au", "4f", "1/3", "2/3", 0.1611], ["Sb", "4f", "1/3", "2/3", 0.6115]], "relaxed_in": "r²SCAN+rVV10", "before_relaxation": {"source": "a measured one from the Crystallography Open Database", "space_group": "P6_3/mmc", "cell": {"a": 4.638, "c": 16.831}, "sites": [["La", "2a", 0, 0, 0], ["La", "2b", 0, 0, 0.25], ["Au", "4f", "1/3", "2/3", 0.1574], ["Sb", "4f", "1/3", "2/3", 0.6128]]}}, "notes_on_the_results": {"notes": ["The relaxed crystal is itself among the listed phases, and the Materials Project or the COD lists a sample in its space group.", "No lower state came from starting with parallel spins.", "It has no gap, as the valence and conduction bands overlap, by at least 0.21 eV.", "With spin–orbit coupling it has no gap, as the valence and conduction bands overlap by at least 0.17 eV. Without it there is none, as they overlap by at least 0.21 eV. The two overlaps come from different k-points, so a change in them needn't all be the coupling's."]}, "run_times": {"relaxation_and_ground_state": ["Our DFT code, r²SCAN+rVV10 single point, 4 runs (12 atoms): from 13 s (192 k-points, light settings) to 23 s (363 k-points) on 4 vCPUs (AMD EPYC), summing to 77 s.", "Our DFT code, r²SCAN+rVV10 single point, 2 runs (12 atoms, 192 k-points, spin-polarised, light settings): 8 to 10 s each on 16 vCPUs (AMD EPYC).", "Our DFT code, r²SCAN+rVV10 relaxation (12 atoms, 72 k-points, 5 steps): 11 s on 16 vCPUs (AMD EPYC).", "Our DFT code, r²SCAN+rVV10 single point with band energies, 4 runs (12 atoms, 243 k-points): from 8 s (bands at 23 k-points) to 18 s (bands at 218 k-points) on 16 vCPUs (AMD EPYC), summing to 50 s.", "Our DFT code, r²SCAN+rVV10 single point with density of states (12 atoms, 98 k-points, 784-point k-mesh for the density of states): 11 s on 16 vCPUs (AMD EPYC).", "Our DFT code, r²SCAN+rVV10+SOC single point with density of states (12 atoms, 98 k-points, 784-point k-mesh for the density of states): 2.7 min on 16 vCPUs (AMD EPYC).", "Our DFT code, r²SCAN+rVV10+SOC single point with band energies (12 atoms, 98 k-points, bands at 10 k-points): 23 s on 16 vCPUs (AMD EPYC).", "Together these used 79 vCPU-minutes."]}}